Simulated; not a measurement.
{"formula": "W18O49", "space_group": "P2/m", "property": "relaxed structure and ground state", "method": {"name": "PBEsol", "program": "dft", "in_general": "The crystal is relaxed with density functional theory in a plane-wave PAW code, using PBEsol, a GGA functional, with spin. DFT starts from a learned potential's guess (PET-MAD or PET-OMat) where that lies near the starting structure, and from the starting structure too where the guess goes far. A few collinear magnetic orders are tried wherever a moment survives, and the relaxation keeps the starting symmetry unless such an order lowers it. All this is at 0 K, for perfectly ordered crystals, without zero-point energy, spin–orbit coupling, a Hubbard U or long-range dispersion forces.", "caveats": ["This is the oxide that is also written WO₂.₇₂."]}, "structure": {"cell": {"a": 14.049, "b": 3.787, "c": 17.709, "beta": 110.61}, "sites": [["W", "2m", 0.0245, 0, 0.7762], ["W", "2m", 0.0707, 0, 0.5726], ["W", "2m", 0.1249, 0, 0.0863], ["W", "2m", 0.2, 0, 0.4136], ["W", "2m", 0.2458, 0, 0.7557], ["W", "2m", 0.2848, 0, 0.9526], ["W", "2m", 0.3531, 0, 0.2789], ["W", "2m", 0.3678, 0, 0.6275], ["W", "2m", 0.494, 0, 0.8578], ["O", "1a", 0, 0, 0], ["O", "2m", 0.0361, 0, 0.1495], ["O", "2m", 0.0835, 0, 0.4628], ["O", "2m", 0.091, 0, 0.3126], ["O", "2m", 0.0972, 0, 0.6936], ["O", "2m", 0.1755, 0, 0.8407], ["O", "2m", 0.2059, 0, 0.0153], ["O", "2m", 0.2348, 0, 0.1871], ["O", "2m", 0.2246, 0, 0.6361], ["O", "2m", 0.29, 0, 0.3576], ["O", "2m", 0.3036, 0, 0.5176], ["O", "2m", 0.3548, 0, 0.8684], ["O", "2m", 0.3822, 0, 0.7448], ["O", "2m", 0.4188, 0, 0.195], ["O", "2m", 0.4121, 0, 0.0356], ["O", "2m", 0.4953, 0, 0.3527], ["O", "2n", 0.0327, 0.5, 0.7776], ["O", "2n", 0.0731, 0.5, 0.5755], ["O", "2n", 0.1276, 0.5, 0.0862], ["O", "2n", 0.1964, 0.5, 0.4166], ["O", "2n", 0.2459, 0.5, 0.7567], ["O", "2n", 0.2846, 0.5, 0.9484], ["O", "2n", 0.3569, 0.5, 0.2808], ["O", "2n", 0.3653, 0.5, 0.6299], ["O", "2n", 0.4872, 0.5, 0.8603]], "relaxed_in": "PBEsol", "starting_structure": "a calculated one from the Materials Project", "before_relaxation": {"space_group": "P2/m", "cell": {"a": 14.199, "b": 3.859, "c": 18.287, "beta": 109.71}, "sites": [["W", "2m", 0.0254, 0, 0.7766], ["W", "2m", 0.083, 0, 0.5834], ["W", "2m", 0.1252, 0, 0.0849], ["W", "2m", 0.1921, 0, 0.4176], ["W", "2m", 0.2537, 0, 0.7605], ["W", "2m", 0.2865, 0, 0.9506], ["W", "2m", 0.3449, 0, 0.2797], ["W", "2m", 0.3725, 0, 0.6277], ["W", "2m", 0.4998, 0, 0.8568], ["O", "1a", 0, 0, 0], ["O", "2m", 0.0289, 0, 0.146], ["O", "2m", 0.0738, 0, 0.4687], ["O", "2m", 0.0862, 0, 0.312], ["O", "2m", 0.105, 0, 0.6998], ["O", "2m", 0.1756, 0, 0.8413], ["O", "2m", 0.2067, 0, 0.0231], ["O", "2m", 0.2267, 0, 0.1898], ["O", "2m", 0.2336, 0, 0.6398], ["O", "2m", 0.2896, 0, 0.3589], ["O", "2m", 0.3081, 0, 0.5215], ["O", "2m", 0.3619, 0, 0.8711], ["O", "2m", 0.3891, 0, 0.7455], ["O", "2m", 0.4115, 0, 0.1961], ["O", "2m", 0.4145, 0, 0.0414], ["O", "2m", 0.4882, 0, 0.3512], ["O", "2n", 0.0338, 0.5, 0.7772], ["O", "2n", 0.0812, 0.5, 0.5835], ["O", "2n", 0.1251, 0.5, 0.0878], ["O", "2n", 0.1899, 0.5, 0.4208], ["O", "2n", 0.2527, 0.5, 0.7606], ["O", "2n", 0.2853, 0.5, 0.9495], ["O", "2n", 0.3498, 0.5, 0.2793], ["O", "2n", 0.3721, 0.5, 0.6322], ["O", "2n", 0.4906, 0.5, 0.8563]]}}, "values": {"volume_Å3_per_atom": 13.16, "density_g_per_cm3": 7.71, "formation_energy_eV_per_atom": -2.211, "band_gap_eV": 0.0, "magnetic_order": "none"}, "measured": ["Measured at an unlisted temperature: a = 14.028 Å, b = 3.783 Å, c = 17.704 Å and β = 110.59° (Lamire et al., Revue de Chimie Minerale 24, 369, 1987; COD 1001678). The relaxed volume is 0.3% larger. In the measured cell, the relaxed fractional coordinates put every atom within 0.05 Å of its measured place."], "notes_on_the_results": {"notes": ["Relaxed W₁₈O₄₉: space group P2/m, 67 atoms in the primitive cell, 13.16 Å³ per atom, 7.71 g/cm³", "Neighbours: W1, W3, W4, W6, W7, W8 and W9 have 6 O at 1.78 to 2.11 Å [WO₆ octahedron, uneven bonds, angles 70 to 107°]. W2 has 6 O at 1.89 to 2.06 Å and 1 W at 2.64 Å [WO₆ octahedron, angles 70 to 99°]. W5 has 7 O at 1.89 to 2.07 Å [WO₇ pentagonal bipyramid]. O1, O2, O4, O7, O8, O10, O11, O15, O17, O18, O19, O20, O21, O22, O23, O24 and O25 have 2 W at 1.80 to 1.97 Å (158 to 180° apart). O3, O5, O6, O9 and O12 have 3 W at 1.99 to 2.11 Å. O13 has 3 W (1 at 1.99, 1 at 2.02 and 1 at 2.06 Å). O14 has 2 W at 1.78 and 2.01 Å (166° apart). O16 has 2 W at 1.83 and 1.97 Å (152° apart).", "DFT ends in this structure both from the starting structure and from a learned potential's guess.", "Formation energy: −2.211 eV per atom, from bcc W (space group Im-3m) and O₂ molecules.", "Magnetism: no moments. No lower state came from starting with parallel or opposed spins.", "Band gap (PBEsol): none, so it is a metal. Its Fermi level lies about 1.0 eV above a gap of about 0.8 eV, with 10 electrons between them for every 67 atoms. The density of states at the Fermi level, averaged over about 0.1 eV, is 0.18 per eV per atom."]}, "run_times": {"this_calculation": ["The learned potential PET-MAD, first guess at the structure, which DFT may not use (67 atoms): 29 s on 4 vCPUs (Intel Xeon).", "PBEsol single point, 17 runs: from 10 s (67 atoms, 24 k-points, light settings) to 84 s (67 atoms, 24 k-points, spin-polarised, light settings) on 16 vCPUs, summing to 11 min.", "PBEsol relaxation, 2 runs (67 atoms): 65 s (21 k-points, 8 steps) and 88 s (54 k-points, 7 steps) on 16 vCPUs.", "PBEsol single point with band energies (67 atoms, 64 k-points, bands at 94 k-points): 82 s on 16 vCPUs (AMD EPYC).", "Together these used 4.0 vCPU-hours."]}}